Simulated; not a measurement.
{"fragment": "HI", "formula": "HI", "covered_by": "I*, 14 in the cell, or 8.8 a nm²", "face": "MnP-type RhSi(011)", "about": "Part of a network of reactions for the thermal atomic layer deposition of RhSi on itself. The slab was cut from the crystal at rev-vdW-DF2's lattice (a = 5.570, b = 3.107, c = 6.393 Å), and is 7.0 Å thick, with its lowest 50% of atoms held and Si outermost. In rev-vdW-DF2 it had the lowest surface energy of 38 endings of 9 low-index faces that aren't polar, each in its smallest cell, at chemical potentials midway between those of the film's equilibria with its two neighbouring solids. In rev-vdW-DF2's tests of this slab with Cl, CO and an adatom, a finer k-mesh than the energies' moved an energy of adsorption by up to 0.02 eV (1.2%), and more held layers by 0.05 eV (3.8%), where the percentages are of those energies' mean size. The film is taken to be this form of the crystal, though it may grow in another, or be amorphous.", "method": "Plane-wave PAW DFT in our DFT code. rev-vdW-DF2 made the structures and vibrations, from starts that learned potentials proposed, and r²SCAN+rVV10, optB88-vdW and RPBE are single points on those structures. optB88-vdW is close kin to rev-vdW-DF2, so their agreement shows little. RPBE has no dispersion, so it binds large fragments too weakly, to the slab and to each other. A star marks what is adsorbed. Energies are electronic, with no zero-point energy unless they say so. PET-MAD ran with D3 dispersion. The slab is Rh48Si48, with its lowest 48 atoms held, in a cell of 1.58 nm² by 25 Å, with a dipole correction. Its k-mesh is 2×2 shifted for structures and 2×2 shifted for energies, which are extrapolated from a Gaussian smearing of 0.2 eV. Each energy had a search for lower electronic states. rev-vdW-DF2's also tested for a magnet, and the other methods have spin only where it found one. In a bond or a structure the slab's atoms are marked (s) and the layer's (l), and z is from the slab's highest atom under the layer alone. Atoms count as bonded within 1.22 times the sum of their covalent radii plus 0.1 Å, and hollows of different stacking aren't told apart. Wavenumbers are with the slab held still, so by the reduced mass the stretch of a bond to one of its atoms is too low, by up to about half where that atom is much the lighter. The layer is held still too, so the stretch of a heavy atom's bond to one of its light atoms can be several times too low. The layer's copies are spectators, and whatever the equation names is added to them. Every structure has that same count, which stay whole on the slab but are arranged anew, and its energy is taken against the layer alone, as its own search arranged it, which needn't be the lowest way. What is added can squeeze the spectators into the rest of a small cell, which can cost more than on a wide face at this coverage. Only a metal atom that is added, bare or in a complex, may bond to spectators, and not if one of its ligands is their like. Any other bond to one counts as another species, and so as another step. Whether such a layer would form, or last at a process's temperature, isn't tested here.", "the_layer_alone_in_rev-vdW-DF2": {"copies_by_their_bonds": {"I to 1 Si": 7, "I to 2 Rh": 5, "I to 2 Rh and 1 Si": 2}}, "known_errors": ["Against 9 binding energies of H, O and small molecules on Ru, Rh and Ir, derived from measurements, the mean absolute error was 0.33 eV (29% of the mean size) in rev-vdW-DF2, 0.49 (43%) in r²SCAN+rVV10, 0.33 (29%) in optB88-vdW and 0.29 (25%) in RPBE. In rev-vdW-DF2, all of them were too strong. RPBE's error is mostly that of NH₃ and two alkanes, which it binds too weakly or not at all. In rev-vdW-DF2, 7 differences between them of over 0.2 eV (0.61 on average) were 25% off, and 100% had the right sign. So rev-vdW-DF2 missed our pass mark (0.2 eV and 25%, with differences under 50% off and 85% right in sign). Trends between faces are barely tested. No measured case had a halogen, a precursor or a large ligand, or was on Mo or a compound.", "That check is of clean faces. Among spectators only two values were checked, water's binding among O on Ru and CO's barrier to burning among O on Rh (with 0.44 of a layer, against the measured 0.5), and the mean absolute error was 0.18 eV (20% of the mean size) in rev-vdW-DF2, 0.33 (37%) in r²SCAN+rVV10, 0.18 (21%) in optB88-vdW and 0.27 (30%) in RPBE. These are too few for a pass.", "A lower arrangement may exist. A fragment that is no step's reactant has seldom had such a start.", "Of 161 random states and tops on covered faces, a search twice as long from another seed found one lower by over 0.1 eV for 29 (18%), by 1.12 eV at most, and only a higher one for 25. It found one for 1 of the 2 that had none.", "In 14 random cases with no spin in the narrower cells, VASP's r²SCAN+rVV10 gave the saddles' heights over their two ends within 0.008 eV of this program's on average (1.0% of their mean size), and 0.04 eV at worst."], "search": "The learned potential PET-MAD relaxed 64 starts, and then 32 changes to the lowest. Some were set aside, as two spectators came within bonding distance (21 starts); it bonded to a spectator (7 starts); a spectator rose out of contact with the slab (6 starts); it broke up (3 starts). Another learned potential relaxed the lowest again. DFT relaxed 4 of the proposed structures.", "reaction": "HI(g) → HI*", "its_energy_eV": {"covered": {"rev-vdW-DF2": -0.32, "r²SCAN+rVV10": -0.34, "optB88-vdW": -0.38, "RPBE": 0.1, "range": "0.48 eV, 168% of their mean size (0.06 eV without RPBE)", "signs": "differ, but only by RPBE's"}, "clean": {"rev-vdW-DF2": -0.47, "r²SCAN+rVV10": -0.51, "optB88-vdW": -0.5, "RPBE": 0.07}}, "rise_from_the_clean_face_eV": {"rev-vdW-DF2": 0.15, "r²SCAN+rVV10": 0.16, "optB88-vdW": 0.11, "RPBE": 0.03, "range": "0.13 eV, 116% of their mean size (0.05 eV without RPBE)", "signs": "too near zero to tell"}, "in_rev-vdW-DF2": {"bonded": "it lies clear of the slab", "bonded_on_the_clean_face": "I to 1 Rh", "bonds_to_the_slab_Å": "none, and the nearest contact is 4.42 Å", "own_bonds_Å": {"I1–H2": 1.65}, "bader_charge_e": -0.03, "bader_charges_e": {"I1": 0.0, "H2": -0.03}, "work_function_eV": {"the_layer_alone": 5.01, "with_it": 5.11}, "wavenumbers_cm-1": "17 28 33 246 281 1958", "to_the_nearest_spectators_Å": ["H2–I(l) 2.64", "I1–I(l) 4.10", "I1–I(l) 4.20"], "structure_Å": "I1 0.00 0.00 4.85; H2 -1.19 -0.58 3.87; I(l) -3.20 -1.68 2.57; I(l) 1.80 0.92 1.29; I(l) 0.19 -2.20 1.28"}, "notes": ["HI* is bound differently on the clean face (I to 1 Rh), so the two faces' values are of unlike states."], "doubts": ["Some of these results are doubtful; see the notes after them."], "notes_on_the_results": {"doubts": ["In rev-vdW-DF2 1 of 6 starts of HI* on the clean face didn't stay as they were. The lowest of those became H* + I*, 1.20 eV below the given state, which may be short-lived."]}, "run_times": ["a search for a fragment's layers with the learned potential PET-MAD (116 atoms): 2,621 s on 16 vCPUs (AMD EPYC).", "anneals by molecular dynamics, and relaxations with a learned potential, and not DFT (110 atoms): 103 s on one shared H100.", "relaxations with a learned potential, and not DFT, 2 runs (110 to 112 atoms): 1 s each on one shared H100.", "rev-vdW-DF2 relaxation of a slab in our DFT code, 8 runs (110 to 112 atoms): 75 to 535 s each on 16 vCPUs (AMD EPYC, Intel Xeon).", "rev-vdW-DF2 single point on a slab in our DFT code, with a search for lower electronic states, 4 runs (110 to 112 atoms): 77 to 540 s each on 16 vCPUs (AMD EPYC, Intel Xeon).", "a search for a fragment's poses with the learned potential PET-MAD (98 atoms): 139 s on 16 vCPUs (AMD EPYC).", "a search for a fragment's poses among spectators with the learned potential PET-MAD (112 atoms): 507 s on 16 vCPUs (Intel Xeon).", "r²SCAN+rVV10 single point on a slab in our DFT code, with a search for lower electronic states, 2 runs (110 to 112 atoms): 176 to 396 s each on 16 vCPUs (AMD EPYC, Intel Xeon).", "optB88-vdW single point on a slab in our DFT code, with a search for lower electronic states, 2 runs (110 to 112 atoms): 42 to 47 s each on 16 vCPUs (AMD EPYC).", "RPBE single point on a slab in our DFT code, with a search for lower electronic states, 2 runs (110 to 112 atoms): 30 to 47 s each on 16 vCPUs (AMD EPYC, Intel Xeon).", "rev-vdW-DF2 force constants of an adsorbate by finite differences in our DFT code (112 atoms): 347 s on 16 vCPUs (Intel Xeon)."]}